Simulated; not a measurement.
{"material": "amorphous Sb₂₀Ge₁₆Se₆₄", "nominal_atomic_percent": {"Ge": 16.0, "Sb": 20.0, "Se": 64.0}, "how_its_cells_were_made": "A learned potential (a NEP) cooled 6 melts of about 100 atoms (starting temperature 1200 K) at 0.7 K/ps, under 0.3 GPa, and another, PET-MAD, annealed them. VASP, in r²SCAN+rVV10 without spin, then relaxed each glass's atoms and volume at 0 K. The melts were cooled under a load, which was chosen to bring six trial glasses near their measured densities. So fast a quench leaves more disorder than a real glass has, and the composition may really crystallise or unmix.", "cell": "Number 3 of 6. One cell's values scatter about the glass's.", "atoms_in_the_cell": {"Ge": 16, "Sb": 20, "Se": 64}, "structure": {"method": "A learned potential's quench, last relaxed in r²SCAN+rVV10 by our DFT code.", "cubic_cell_side_angstrom": 14.394, "positions_angstrom": {"Ge": [[7.54, 12.16, 11.66], [4.33, 0.15, 3.49], [8.08, 9.61, 0.04], [2.51, 2.17, 13.17], [8.6, 4.62, 0.22], [3.99, 1.68, 9.08], [10.09, 3.86, 2.91], [4.52, 7.62, 9.26], [0.73, 14.03, 11.24], [2.67, 6.12, 4.25], [7.76, 5.97, 8.6], [2.19, 8.77, 1.22], [13.29, 2.67, 12.65], [12.89, 8.31, 8.2], [3.0, 11.75, 1.27], [13.01, 8.64, 0.95]], "Sb": [[9.36, 3.74, 10.64], [12.12, 13.35, 1.96], [7.7, 9.24, 4.1], [12.0, 11.28, 5.5], [3.36, 2.68, 5.63], [10.22, 4.12, 6.66], [6.84, 6.47, 12.39], [11.67, 0.53, 5.22], [8.13, 13.24, 1.42], [11.13, 7.18, 3.25], [0.18, 11.15, 13.27], [3.63, 9.35, 5.92], [0.29, 4.78, 0.54], [2.65, 5.02, 10.63], [14.24, 5.21, 7.63], [8.8, 10.46, 7.6], [6.49, 2.3, 2.2], [12.97, 11.51, 9.6], [12.33, 1.69, 8.73], [6.31, 13.54, 8.81]], "Se": [[6.51, 0.67, 4.26], [3.86, 5.57, 8.31], [3.81, 7.21, 11.53], [7.53, 0.03, 10.97], [1.44, 4.09, 4.34], [9.68, 2.09, 8.3], [6.74, 0.7, 0.19], [9.45, 5.84, 12.74], [2.1, 13.69, 0.24], [3.89, 2.06, 2.14], [3.78, 13.73, 9.42], [2.6, 4.63, 13.69], [12.25, 10.58, 14.31], [8.52, 5.65, 2.4], [9.27, 2.54, 4.67], [13.39, 8.55, 3.28], [0.46, 13.47, 9.01], [2.62, 0.22, 5.12], [2.09, 2.55, 7.94], [13.29, 13.33, 12.54], [12.17, 4.79, 3.55], [6.66, 7.8, 0.39], [11.46, 1.61, 11.82], [0.23, 10.03, 10.96], [9.25, 10.28, 2.0], [0.55, 7.88, 14.12], [10.51, 12.43, 7.33], [2.84, 13.41, 12.34], [10.06, 5.87, 9.23], [3.43, 9.58, 8.5], [6.83, 4.4, 10.11], [0.78, 2.08, 11.19], [4.8, 12.36, 2.68], [14.24, 2.14, 0.36], [6.81, 11.7, 13.98], [5.99, 11.08, 10.36], [9.29, 9.2, 12.39], [9.99, 2.78, 0.81], [3.7, 10.01, 14.24], [5.93, 1.78, 7.83], [6.89, 8.1, 9.2], [14.01, 10.31, 7.45], [12.47, 6.77, 6.45], [0.07, 7.09, 9.48], [11.04, 9.16, 9.32], [12.43, 1.39, 2.93], [3.49, 7.06, 2.2], [11.27, 7.1, 0.69], [9.78, 11.39, 11.7], [13.28, 5.03, 12.78], [13.71, 13.19, 5.37], [4.89, 5.55, 4.91], [7.75, 5.05, 6.44], [1.39, 10.54, 2.59], [12.83, 4.1, 9.53], [4.21, 2.88, 11.22], [6.39, 4.26, 13.82], [1.67, 7.64, 5.72], [13.06, 2.57, 6.33], [10.37, 12.76, 3.78], [5.61, 7.6, 5.84], [6.98, 11.18, 5.62], [10.29, 13.77, 0.13], [9.63, 8.75, 5.81]]}}, "density": {"method": "The volume that VASP's r²SCAN+rVV10 gave after the learned potential's quench.", "known_error": "It was about 4% under the measured density in 32 chalcogenide glasses and films.", "g_per_cm3": 4.82}, "thermal_conductivity": {"method": "Calculated by the harmonic theory of Allen and Feldman, in r²SCAN+rVV10 without spin, by our plane-wave PAW DFT code. That relaxed the cell's atoms again at its volume, to 0.003 eV/Å, and found its force constants by perturbation theory, at 300 eV and Γ. They were interpolated to 4×4×4 wavevectors, with the long-ranged forces of the Born charges. A mode's diffusivity sums its couplings to the others by the heat flux, and we gave that sum's delta function a Gaussian's standard deviation of 0.38 meV, which is four spacings of the lower half of the modes. The modes have Bose–Einstein statistics, and the structure is frozen at every temperature. Anharmonicity, the long free paths of sound waves, any electrons' heat and a film's interfaces are left out.", "known_error": "It usually reads low, and it failed its check on changes. For about 35 chalcogenide glasses and films at room temperature, it gave a median of about 0.75 of the measured value, and 0.6 to 1.15 for eight in ten. Most bulk selenides read about 0.7, as did Ge₂Sb₂Te₅, the best-measured film, while one laboratory's films and two Te-rich glasses mostly read high. It followed the changes among bulk Ge–Ga–Se glasses, but among like tellurides it did worse than assuming none. Other temperatures are unchecked, and many such glasses soften or crystallise below 600 K.", "at_300_k_w_per_m_k": 0.152, "along_x_y_and_z_at_300_k_w_per_m_k": [0.116, 0.178, 0.161], "by_temperature_w_per_m_k": {"100 K": 0.136, "150 K": 0.145, "200 K": 0.149, "250 K": 0.151, "300 K": 0.152, "400 K": 0.153, "500 K": 0.153, "600 K": 0.154}}, "dielectric_response": {"method": "Perturbation theory in r²SCAN+rVV10 by our DFT code, on one shifted k-point, with the ions' part from the harmonic modes at Γ. One soft mode can dominate that part in a cell.", "known_error": "These weren't checked against measurements, and defect levels in a quenched cell's gap can inflate them. In 99 chalcogenide cells the electronic constant was a median 6% above that of a method in VASP, and the static one 9%.", "electronic_dielectric_constant": 8.48, "static_dielectric_constant": 17.5, "mean_born_charges_e": {"Ge": 2.49, "Sb": 3.05, "Se": -1.57}}, "run_times": ["r²SCAN+rVV10 relaxation, perturbation theory with a field and Allen–Feldman sums in our DFT code (100 atoms): 1,305 s on 16 vCPUs (AMD EPYC)."]}